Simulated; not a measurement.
{"formula": "C16H11CdIN2O", "space_group": "P-1", "property": "relaxed structure and formation energy", "method": {"name": "r²SCAN+rVV10", "program": "dft", "known_error": "On molecular and organic crystals with hydrogen in our tests, none with a Hubbard U, it put 14 formation energies 0.1 eV per atom below their measured enthalpies, and made volumes 5% too small, on average. Its competing phases and elements may have used any of our builds. Put on one zero, their energies agreed within 0.13 meV per atom in nine of ten, but about one magnetic run in fifty ended in another state."}, "notes": ["The values with spin–orbit coupling rest on a further run, with no atom moved. All the others leave it out.", "The hull is built from a list of measured and predicted phases of these elements, in the same method. Most of those were relaxed by a learned potential and then loosely by DFT, which in a few left the potential's cell as it was.", "The formation energy leaves out zero-point energy, which matters with so much hydrogen.", "An organic compound can lie far above the hull and still keep, since its bonds change only over high barriers.", "The groups are judged by their atoms' distances, and leave out bonds to metals.", "A label such as N1 counts that element's sites, in the structure's order.", "The formation energy is relative to N₂ molecules, H₂ molecules, hcp Cd, graphite, O₂ molecules and solid I₂.", "Our list of phases has no other structure of this formula, so none was compared.", "The gap in r²SCAN+rVV10 is typically 20 to 30% too narrow, by our tests."], "values": {"formation_energy_eV_per_atom": -0.075, "energy_above_hull_meV_per_atom": 195, "cohesive_energy_eV_per_atom": 5.21, "band_gap_eV": 1.76, "gap_is_direct": false, "least_direct_gap_eV": 1.78, "density_g_per_cm3": 2.2, "volume_Å3_per_atom": 11.47, "magnetic_order": "none", "formation_energy_with_spin_orbit_eV_per_atom": -0.074, "band_gap_with_spin_orbit_eV": 1.76, "least_direct_gap_with_spin_orbit_eV": 1.78, "covalent_groups_of_non_metals_per_formula_unit": {"C16H11N2O": 1}, "dimensions_of_bonding": 1, "is_polar": false, "nearest_neighbours_Å": {"H–C": 1.08, "C–O": 1.31, "N–C": 1.33, "C–C": 1.34, "Cd–O": 2.25, "Cd–I": 2.73}, "neighbours": {"N1 and N2": "2 C at 1.33 to 1.35 Å (119 to 121° apart) and 1 Cd at 2.33 to 2.35 Å", "H1, H2, H3, H4, H5, H6, H7, H8, H9, H10 and H11": "1 C at 1.08 to 1.09 Å", "Cd": "2 O at 2.25 and 2.27 Å, 2 N at 2.33 and 2.35 Å and 1 I at 2.73 Å", "C1 and C3": "1 H at 1.09 Å, 1 N at 1.33 to 1.34 Å and 1 C at 1.38 to 1.40 Å (N–C–C 122 to 123°)", "C2, C4, C7, C8, C9, C12, C14, C15 and C16": "1 H at 1.08 to 1.09 Å and 2 C at 1.34 to 1.45 Å (C–C–C 119 to 125°)", "C5 and C13": "3 C at 1.40 to 1.45 Å", "C6": "1 O at 1.31 Å and 2 C at 1.39 and 1.44 Å", "C10 and C11": "1 N at 1.33 to 1.35 Å and 2 C at 1.41 to 1.45 Å", "O": "1 C at 1.31 Å and 2 Cd at 2.25 and 2.27 Å", "I": "1 Cd at 2.73 Å"}, "shortest_distances_of_other_pairs_Å": {"Cd–Cd": 3.58}, "lowest_mixture_of_other_formulas": [{"formula": "C", "share_of_atoms": 0.469}, {"formula": "Cd(NH3)2I2", "space_group": "C2/m", "share_of_atoms": 0.172, "formation_energy_eV_per_atom": -0.53, "structure_is_by_analogy": true}, {"formula": "CH4", "space_group": "I-43m", "share_of_atoms": 0.156, "formation_energy_eV_per_atom": -0.258, "structure_is_from": "the Materials Project"}, {"formula": "NH3", "space_group": "P2_13", "share_of_atoms": 0.125, "formation_energy_eV_per_atom": -0.365, "structure_is_from": "the Materials Project"}, {"formula": "Cd(OH)2", "space_group": "Cm", "share_of_atoms": 0.078, "formation_energy_eV_per_atom": -1.19, "structure_is_from": "the Materials Project"}], "energy_above_that_mixture_meV_per_atom": 195}, "structure": {"cell": {"a": 8.531, "b": 9.004, "c": 10.183, "alpha": 78.18, "beta": 77.79, "gamma": 76.69}, "sites": [["N", "2i", 0.0698, 0.1855, 0.231], ["N", "2i", 0.2849, 0.7044, 0.8392], ["H", "2i", 0.0077, 0.1056, 0.0765], ["H", "2i", 0.092, 0.826, 0.1739], ["H", "2i", 0.1401, 0.2451, 0.3919], ["H", "2i", 0.2035, 0.7583, 0.387], ["H", "2i", 0.2563, 0.4483, 0.2716], ["H", "2i", 0.2504, 0.7341, 0.5907], ["H", "2i", 0.2817, 0.0737, 0.5559], ["H", "2i", 0.4122, 0.0706, 0.096], ["H", "2i", 0.4103, 0.237, 0.8611], ["H", "2i", 0.4708, 0.5665, 0.3132], ["H", "2i", 0.4864, 0.9898, 0.6848], ["Cd", "2i", 0.0852, 0.5688, 0.8281], ["C", "2i", 0.0591, 0.0709, 0.1695], ["C", "2i", 0.1057, 0.9165, 0.2235], ["C", "2i", 0.1345, 0.1492, 0.3443], ["C", "2i", 0.1691, 0.8789, 0.3433], ["C", "2i", 0.189, -0.0031, 0.4051], ["C", "2i", 0.2563, 0.5658, 0.0667], ["C", "2i", 0.2581, 0.9713, 0.5285], ["C", "2i", 0.2831, 0.8352, 0.6126], ["C", "2i", 0.3101, 0.5305, 0.1914], ["C", "2i", 0.3303, 0.6757, 0.9627], ["C", "2i", 0.34, 0.8126, 0.7415], ["C", "2i", 0.4309, 0.5994, 0.215], ["C", "2i", 0.4465, 0.7509, 0.9908], ["C", "2i", 0.4463, 0.9003, 0.7648], ["C", "2i", 0.4982, 0.7091, 0.1181], ["C", "2i", 0.4987, 0.133, 0.1134], ["O", "2i", 0.1425, 0.5054, 0.0405], ["I", "2i", 0.1874, 0.398, 0.6221]], "relaxed_in": "r²SCAN+rVV10", "before_relaxation": {"source": "a measured one from the Crystallography Open Database", "space_group": "P-1", "cell": {"a": 8.807, "b": 9.032, "c": 10.285, "alpha": 77.76, "beta": 79.31, "gamma": 78.03}, "sites": [["N", "2i", 0.0672, 0.19, 0.2363], ["N", "2i", 0.2784, 0.7062, 0.8405], ["H", "2i", 0.0237, 0.1027, 0.0899], ["H", "2i", 0.1123, 0.8464, 0.1748], ["H", "2i", 0.133, 0.2339, 0.3951], ["H", "2i", 0.2135, 0.7825, 0.3781], ["H", "2i", 0.2589, 0.4586, 0.2596], ["H", "2i", 0.2602, 0.7524, 0.585], ["H", "2i", 0.2795, 0.0599, 0.5599], ["H", "2i", 0.4212, 0.0911, 0.0989], ["H", "2i", 0.424, 0.256, 0.8624], ["H", "2i", 0.4615, 0.5639, 0.2993], ["H", "2i", 0.4847, 0.9709, 0.6982], ["Cd", "2i", 0.0804, 0.5683, 0.8306], ["C", "2i", 0.0642, 0.0771, 0.1728], ["C", "2i", 0.1175, 0.9244, 0.2221], ["C", "2i", 0.1292, 0.1532, 0.3504], ["C", "2i", 0.1785, 0.8871, 0.3413], ["C", "2i", 0.1885, 0.0029, 0.4075], ["C", "2i", 0.2509, 0.5668, 0.067], ["C", "2i", 0.2539, 0.9745, 0.5337], ["C", "2i", 0.2799, 0.8389, 0.614], ["C", "2i", 0.3052, 0.53, 0.1897], ["C", "2i", 0.3258, 0.6748, 0.9635], ["C", "2i", 0.3365, 0.8115, 0.7438], ["C", "2i", 0.4262, 0.5945, 0.2142], ["C", "2i", 0.4437, 0.7446, 0.9916], ["C", "2i", 0.4478, 0.8924, 0.7667], ["C", "2i", 0.4949, 0.7005, 0.1187], ["C", "2i", 0.4986, 0.1429, 0.113], ["O", "2i", 0.137, 0.5094, 0.04], ["I", "2i", 0.1798, 0.4029, 0.6306]]}}, "measured": ["Measured at 173 K: a = 8.807 Å, b = 9.032 Å, c = 10.285 Å, α = 77.76°, β = 79.31° and γ = 78.03° (Zhang et al., Dalton transactions, 2015; COD 7033593). The relaxed volume is 5.1% smaller. In the measured cell, the relaxed fractional coordinates put every atom but H within 0.14 Å of its measured place, and every H within 0.29 Å. A measured place of H is often rough, above all where it was found with X-rays, which hardly see H and put it too near the atom that it is bonded to."], "notes_on_the_results": {"notes": ["DFT reaches this structure both by itself and after a learned potential has taken the relaxation's first steps. No distortion of lower symmetry was looked for, except any that an order of spins or orbitals brings, so the crystal may be unstable against one.", "Its volume ends 5% smaller than in the measured structure from which it began. The calculation leaves out thermal and zero-point expansion.", "Through its 2 N, 2 O and 1 I, Cd shares an edge with 1 Cd. That count leaves out C.", "The strongest bonds, judged by their lengths, form chains, and the shortest contact between those is H–H at 2.57 Å. Between atoms other than H it is C–C at 3.25 Å.", "No moments survive from a start with parallel spins.", "The band gap is indirect, from a point near k = (−0.38, 0.27, 0.07) to the zone-boundary point k = (0, 0.5, 0). The least direct gap lies at a point near k = (−0.26, 0.34, 0.04). Here k is in the reciprocal axes of the conventional cell."]}, "run_times": {"relaxation_and_ground_state": ["The learned potential PET-MAD, first guess at the structure, which DFT may not use (64 atoms): 37 s on 4 vCPUs (AMD EPYC).", "r²SCAN+rVV10 single point, 3 runs (64 atoms): from 9 s (12 k-points) to 25 s (18 k-points, spin-polarised) on 16 vCPUs (AMD EPYC), summing to 59 s.", "r²SCAN+rVV10 relaxation, 4 runs (64 atoms): from 14 s (18 k-points, 2 steps) to 59 s (18 k-points, 13 steps) on 16 vCPUs (AMD EPYC), summing to 2.4 min.", "r²SCAN+rVV10 single point with band energies, 2 runs (64 atoms, 18 k-points): 26 s (bands at 45 k-points) and 34 s (bands at 68 k-points) on 16 vCPUs (AMD EPYC).", "r²SCAN+rVV10+SOC single point with band energies (64 atoms, 12 k-points, bands at 14 k-points): 32 s on 16 vCPUs (AMD EPYC).", "Together these used 81 vCPU-minutes."]}}